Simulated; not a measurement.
{"formula": "K3NaAg2As2", "space_group": "Pm", "property": "band gap", "method": {"name": "HSE06, without phonons or spin–orbit coupling, but for the values that name the coupling", "program": "dft", "known_error": "In our tests on 80 compounds of Cu or Ag, HSE06 missed the measured gap by 0.35 eV on average, and was usually too narrow."}, "notes": ["Coordinates of k are in the reciprocal axes of the conventional cell."], "structure": {"cell": {"a": 6.102, "b": 5.834, "c": 6.33, "beta": 102.1}, "sites": [["K", "1a", 0, 0, 0], ["K", "1a", 0.3552, 0, 0.6667], ["K", "1b", 0.0794, 0.5, 0.371], ["Na", "1b", 0.7146, 0.5, 0.6973], ["Ag", "2c", 0.5435, 0.2495, 0.1943], ["As", "1a", 0.8046, 0, 0.4642], ["As", "1b", 0.2985, 0.5, 0.9134]], "relaxed_in": "r²SCAN+rVV10", "starting_structure": "a calculated one from the Open Quantum Materials Database"}, "values": {"band_gap_eV": 1.54, "gap_type": "indirect", "valence_top_at": "zone-boundary point k = (0.5, 0, −0.5)", "conduction_bottom_at": "Γ", "least_direct_gap_eV": 1.84, "least_direct_gap_at": "Γ", "band_gap_with_spin_orbit_eV": 1.53}, "ground_state": {"method": "r²SCAN+rVV10", "program": "dft", "energy_above_hull_meV_per_atom": 18, "band_gap_eV": 1.25, "magnetic_order": "none"}, "notes_on_the_results": {"notes": ["The gap with spin–orbit coupling is HSE06's, less the 0.01 eV that the coupling takes from the gap in r²SCAN on this structure."]}, "run_times": {"this_property": ["HSE06 single point with band energies (8 atoms, 80 k-points, bands at 4 k-points): 42 s on 16 vCPUs (Intel Xeon).", "r²SCAN single point, 2 runs (8 atoms): 12 s (40 k-points) and 31 s (168 k-points) on 4 vCPUs (Intel Xeon).", "r²SCAN single point with band energies, 2 runs (8 atoms, 40 k-points): 15 s (bands at 10 k-points) and 37 s (bands at 112 k-points) on 4 vCPUs (Intel Xeon).", "r²SCAN+SOC single point with band energies (8 atoms, 40 k-points, with a search for the band edges over many further k-points): 85 s on 16 vCPUs (Intel Xeon).", "Together these used 40 vCPU-minutes.", "Of these, the runs added for a study of the band edges with spin–orbit coupling (methods run: r²SCAN, r²SCAN+SOC) used 29 vCPU-minutes.", "A calculation may also rest on runs that weren't added for it."]}}